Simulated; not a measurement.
{"formula": "RbCd(CO3)F", "space_group": "P-6c2", "property": "refractive index and optical absorption", "method": {"name": "r²SCAN by independent particles, moved to HSE06's gap, without excitons, local fields, phonons or spin–orbit coupling", "program": "dft", "known_error": "In our tests on 54 crystals with direct gaps over 1.2 eV, it missed the refractive index measured below the gap by 3% on average, while Abbe numbers were about a quarter too high, and absorption near the edge was often only half the measured."}, "notes": ["Local fields, which are strong in a molecule or a molecular ion, would lower the index most along its bonds, and can halve the birefringence, though they hardly changed a carbonate's.", "The remaining notes are on the crystal's structure and ground state.", "The gap in r²SCAN is typically 20 to 30% too narrow, by our tests."], "structure": {"cell": {"a": 5.215, "c": 9.093}, "sites": [["Rb", "2a", 0, 0, 0], ["Cd", "2d", "1/3", "2/3", 0.25], ["C", "2f", "2/3", "1/3", 0.25], ["O", "6k", 0.3952, 0.1231, 0.25], ["F", "2c", "1/3", "2/3", 0]], "relaxed_in": "r²SCAN", "starting_structure": "a measured one from the Crystallography Open Database"}, "values": {"refractive_index_at_long_wavelengths": 1.59, "electronic_permittivity": 2.54, "refractive_index_at_589_nm": 1.61, "refractive_index_at_589_nm_by_polarisation": {"across c": 1.65, "along c": 1.53}, "birefringence_at_long_wavelengths": 0.109, "birefringence_at_589_nm": 0.116, "abbe_number": 58, "onset_of_direct_absorption_at_1_per_μm_eV": 5.79, "onset_above_band_gap_eV": 0.79, "onset_of_direct_absorption_at_10_per_μm_eV": 6.58, "direct_absorption_at_589_nm_per_μm": 0, "efficiency_of_an_ideal_solar_cell_0.5_μm_thick_by_direct_absorption_percent": 0.0}, "ground_state": {"method": "r²SCAN", "program": "dft", "energy_above_hull_meV_per_atom": 0, "magnetic_order": "none"}, "notes_on_the_results": {"notes": ["Every transition is moved up by 1.23 eV, which makes the least direct gap 5.00 eV, as in HSE06. That is also its band gap.", "The transition across r²SCAN's least direct gap, at Γ, is forbidden or nearly so: its Kane energy 2|p|²/m is under 0.01 eV. The first transition at that point whose mean Kane energy is 1 eV or more lies 1.37 eV higher.", "Direct absorption that is under 1 per μm, but can still matter in a thick piece, begins at the least direct gap of 5.00 eV.", "The polarisations' onsets lie close together: their spread, from where one reaches 1 per μm to where all do, is 0.07 eV.", "Up to 12 eV, the mean ε₂, smoothed, has peaks of 6.7 at 9.2 eV and 1.5 at 11.2 eV.", "The onsets share the error of HSE06's gap. In our tests on crystals other than halides to which it gave 4 to 6 eV, HSE06 missed 14 measured band gaps by 0.4 eV on average, nearly always too narrow, and 28 edges of absorption by as much, either way."]}, "run_times": {"this_property": ["HSE06 single point with band energies (14 atoms, 32 k-points, bands at 2 k-points): 23 s on 16 vCPUs (AMD EPYC).", "r²SCAN single point with independent-particle optics, 2 runs (14 atoms, 81 k-points): 9 s (1 k-point for the optics, 26 empty bands) and 2.1 min (45 empty bands) on 4 vCPUs (AMD EPYC).", "Together these used 15 vCPU-minutes."]}}